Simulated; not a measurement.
{"material": "amorphous Mg₁O₀.₇₃N₀.₁₈ on InAlAs₂", "family": "amorphous insulators on silicon, germanium and other cubic channels", "design": {"channel": "InAlAs2", "host": "Mg", "guest": null, "share": 0.3, "nitrogen": 0.2}, "what": "band alignment of amorphous Mg₁O₀.₇₃N₀.₁₈ and InAlAs₂(001), as the mean of 10 stacks", "method": "A stack is periodic, with two abrupt interfaces on InAlAs₂(001), and has no native oxide, interlayer, hydrogen or fixed charge. Both of the channel's faces end in Al and In. The insulator has just enough extra anions to take the electrons of the faces' cut bonds. The channel is an unstrained, ordered cell of eight atoms, and not a random alloy. The insulator was melted and quenched between the faces by the learned potential PET-MAD, with every mass set to 25 u, under restraints that keep the channel whole, its back bonds free of anions, the anions apart and the film unpolarised. Then r²SCAN relaxed it for up to about eight steps at one k-point, with the channel's inner planes held, and lined up the two sides by the potentials at their atoms. The insulator's edges are medians over 6 cells of the glass alone, which PET-MAD quenched and r²SCAN relaxed. They are from PBE0 with 1/ε∞ of exact exchange, in one snapshot of PET-MAD's zero-point and 300 K vibrations. The channel's edges are HSE06's at r²SCAN's lattice, with the valence edge raised as spin–orbit coupling raises r²SCAN's. The code is our DFT code, but for the channel's lattice and spin–orbit shift and the glass's ε∞, which are VASP's. The optical permittivity is from r²SCAN in VASP.", "check_against_measurements": {"summary": "This method failed its check, against internal photoemission from one group on 12 channels and photoemission from seven groups on silicon. Between channels, a change in the insulator's conduction edge over the channel's valence edge was 0.68 eV off (root mean square), where 0.5 was allowed and predicting no change gives 0.70. A change of insulator was 0.69 eV off for electrons, against 0.64, and 0.87 for holes, against 0.92. Without silica, both were about twice as far off as predicting no change. Against internal photoemission, the conduction edges of insulators other than silica lay 0.5 eV too low on silicon, on average, and 0.5 eV too high on germanium. Barriers for holes were 0.7 eV too high on average, and Al₂O₃'s and HfO₂'s on silicon 0.9 to 2.3 eV too high. Nine of the alloy channels weren't compared, SiGe among them. The channel's gap, which the barrier for electrons subtracts, is unchecked, as are the density, the permittivity and the bonds.", "properties": {}}, "caveats": ["The potential feels no long-range field, and it sets where the ions near the interface end up, and so the interface's dipole. Melting eight pairs again in r²SCAN moved their mean barriers by up to 0.7 eV, and the standard errors leave that out.", "A stack has a gap if r²SCAN gives it over 0.3 eV at its one k-point. The others are averaged in, and the mean is unsound if they are the majority.", "By our own rule, a cell is partly crystallised if its cations' strongest Bragg peak is over half a perfect crystal's. Glassy ones have 0.15 to 0.4 of it, and some lie between.", "The hybrid's gaps of these glasses can miss those of real films by about 2 eV either way. Silica's is 9.9 eV against a measured 8.9 (Afanas'ev and Stesmans, 2000)."], "percent_of_stacks_with_a_gap": 100.0, "channel_gap_ev": 1.361, "values": {"electron_barrier_ev": 0.876, "hole_barrier_ev": 1.582, "insulator_gap_ev": 3.819, "density_g_cm3": 2.819, "optical_permittivity": 3.378}, "standard_errors_of_sampling": {"electron_barrier_ev": 0.103, "hole_barrier_ev": 0.095, "insulator_gap_ev": 0.125, "density_g_cm3": 0.031, "optical_permittivity": 0.01}, "standard_deviation_between_stacks_ev": 0.233, "with_the_glass_edges_from": {"r2scan": {"electron_barrier_ev": 0.452, "hole_barrier_ev": 0.39}, "hse06": {"electron_barrier_ev": 0.528, "hole_barrier_ev": 1.037}, "dielectric_dependent_pbe0_at_rest": {"electron_barrier_ev": 0.978, "hole_barrier_ev": 1.674}}, "partly_crystallised_but_counted_with_the_rest": {"stacks": "0 of 10", "cells_of_the_glass": "0 of 6"}, "definitions": "The barrier for holes is the channel's valence edge less the insulator's, and that for electrons is the insulator's conduction edge less the channel's. By our own rule, the glass's valence edge passes over one filled level for every 20 anions, which in oxides usually puts it 0.2 to 0.7 eV under the highest, and with nitrogen can put it further. Its conduction edge passes over up to as many empty levels that are spread over fewer than ten atoms.", "run_times": ["r²SCAN and HSE06 on the channel's crystal in our DFT code (8 atoms): 322 s on 16 vCPUs (Intel Xeon).", "melt, quench and vibrations of the glass with PET-MAD, 6 runs (136 atoms): 2,658 to 3,147 s each on 4 vCPUs (AMD EPYC).", "r²SCAN relaxation of the glass in our DFT code, 6 runs (136 atoms): 67 to 724 s each on 16 vCPUs (AMD EPYC, Intel Xeon).", "levels of the glass in our DFT code, once with HSE06 and twice with dielectric-dependent PBE0, 6 runs (136 atoms): 313 to 885 s each on 16 vCPUs (AMD EPYC, Intel Xeon).", "melt and quench of the insulator on the channel with PET-MAD, 10 runs (286 atoms): 652 to 2,555 s each on 16 vCPUs (AMD EPYC, Intel Xeon).", "r²SCAN relaxation of the stack in our DFT code, 10 runs (286 atoms): 319 to 867 s each on 16 vCPUs (AMD EPYC, Intel Xeon)."]}